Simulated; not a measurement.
{"formula": "TiV2Ru", "space_group": "Immm", "property": "orbital make-up of the electronic states", "method": {"name": "r²SCAN, with Löwdin's projections of the states", "program": "our DFT code", "known_error": "In our tests on 61 crystals, our DFT code and VASP agreed within 0.05 eV on a centre and 1 point on a share nine times in ten, but another choice of orbitals often changes a share by 10 to 60% of itself, and typically moves a centre by 0.1 eV, or by 0.3 for an early metal's d and 0.7 for a metal's p."}, "notes": ["Our DFT code projects the states on free atoms' orbitals, made orthogonal by Löwdin's method, and our own script averages over energy, so counts and shares are approximate.", "A shell's centre is the mean energy of the middle 80% of its filled states, over all its element's atoms, and its marks are the means around their 10% and 90% points. Its count includes its share of the bonds, so a formally empty shell has one too.", "Energies are from the Fermi level, and states are counted down to −12 eV, or −17 for Ti 3d and V 3d. A shell may have gaps between its marks, so its centre is a mean and needn't be a level. Weight in a distant band can pull a mark far out, and the centre too.", "Densities of states are of both spins, and are converged to about 5%, except beside narrow peaks and in dips. Those at the Fermi level are averaged over about 0.1 eV, so beside a steep edge they take in its tail.", "The rest of the states lies in shells that aren't named, such as most elements' outer s, or in no orbital, as between the atoms. Most metals' empty p shells aren't projected on, so their neighbours' counts and shares take in part of that weight."], "structure": {"cell": {"a": 3.01, "b": 4.148, "c": 8.911}, "sites": [["Ti", "2a", 0, 0, 0], ["V", "4j", 0.5, 0, 0.2582], ["Ru", "2c", 0.5, 0.5, 0]], "relaxed_in": "r²SCAN", "starting_structure": "a calculated one from the Alexandria database"}, "values": {"filled_shells": {"Ti 3d": {"electrons_per_atom": 2.9, "centre_eV": -2.12, "lower_mark_eV": -4.1, "upper_mark_eV": -0.5}, "V 3d": {"electrons_per_atom": 3.9, "centre_eV": -1.54, "lower_mark_eV": -3.6, "upper_mark_eV": -0.4}, "Ru 4d": {"electrons_per_atom": 7.4, "centre_eV": -3.1, "lower_mark_eV": -4.3, "upper_mark_eV": -1.6}}, "states_at_the_fermi_level_per_eV_per_atom": 0.56, "mean_states_per_eV_per_atom_in_ranges_from_the_fermi_level": {"−1.5 to 0 eV": 1.14, "−0.3 to 0 eV": 0.65, "0 to 0.3 eV": 0.58, "0 to 1.5 eV": 0.92}, "shares_at_the_fermi_level_percent": {"V 3d": 55, "Ti 3d": 19, "Ru 4d": 6, "the rest": 19}, "states_at_the_fermi_level_per_eV_per_atom_of_its_element": {"Ti 3d": 0.43, "V 3d": 0.61, "Ru 4d": 0.14}}, "ground_state": {"method": "r²SCAN", "program": "our DFT code", "energy_above_hull_meV_per_atom": 17, "magnetic_order": "none"}, "notes_on_the_results": {"notes": ["Within 1.5 eV of the Fermi level the density of states, per eV and atom and averaged over about 0.1 eV, is highest (1.91) at the upper end of that range. Within 1.5 eV of the Fermi level it is lowest (0.56) at the Fermi level."]}, "run_times": {"this_property": ["Our DFT code, r²SCAN single point with density of states (4 atoms, 12×12×12 k-mesh, 23×23×23 k-mesh for the density of states): 20 s on 16 vCPUs (AMD EPYC)."]}}